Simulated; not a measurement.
{"formula": "(NH4)2SrFe(CN)6·2H2O", "space_group": "C2/c", "property": "Seebeck coefficient against doping and temperature", "of": {"carriers": "holes"}, "method": {"name": "Boltzmann equation at a constant relaxation time, on r²SCAN's bands with spin–orbit coupling and without rVV10", "program": "The DFT code and BoltzTraP2 26.3.1", "known_error": "In our only tests with gaps over 1 eV in r²SCAN, on three oxides and TiCoSb, whose gaps reach 2.2 eV, it fell short of all 14 measured coefficients, typically by a third. Our checks add no k-points between the lines that a note describes, so a value can occasionally be off by several times what they show, above all where many bands cross near an edge, as in a supercell."}, "notes": ["Each mass is that of one parabolic band with as many holes and the same conductivity or Seebeck coefficient.", "The values without an axis are for grains of all orientations side by side. In so low a symmetry the axes are the conductivity's principal ones, which are found anew at each doping and temperature.", "While one sign of carrier conducts, the coefficient depends on how the relaxation time changes with energy, and not on its length. The second set of values has scattering in proportion to the density of states, which in doped crystals missed measurements by more, nearly always falling short, and sometimes had the wrong sign.", "Doping only moves the Fermi level in the static crystal's bands, which is crude at 10²¹ per cm³. Phonon drag and polarons are left out, and whether the crystal can be so doped or so heated isn't calculated.", "The remaining notes are on the crystal's structure and ground state.", "The gap in r²SCAN+rVV10 is typically 20 to 30% too narrow, by our tests."], "caution": "Some of these results are doubtful; see the notes after them.", "structure": {"cell": {"a": 12.103, "b": 7.413, "c": 15.05, "beta": 106.61}, "sites": [["Sr", "4e", 0, 0.2341, 0.25], ["Fe", "4c", 0.25, 0.25, 0], ["C", "8f", 0.138, 0.0868, 0.935], ["C", "8f", 0.1543, 0.3198, 0.0726], ["C", "8f", 0.1876, 0.4335, 0.9145], ["O", "8f", 0.1913, 0.0635, 0.2538], ["N", "8f", 0.0675, 0.0159, 0.3953], ["N", "8f", 0.0984, 0.3685, 0.1201], ["N", "8f", 0.1107, 0.2423, 0.5738], ["N", "8f", 0.1549, 0.449, 0.3614], ["H", "8f", 0.0594, 0.1545, 0.5976], ["H", "8f", 0.0891, 0.2274, 0.5032], ["H", "8f", 0.0969, 0.3739, 0.5907], ["H", "8f", 0.1959, 0.2077, 0.6021], ["H", "8f", 0.2292, 0.0254, 0.7994], ["H", "8f", 0.237, 0.0644, 0.2104]], "relaxed_in": "r²SCAN+rVV10", "starting_structure": "a measured one from the Crystallography Open Database"}, "values": {"net_doping_per_cm3": [1e+18, 1e+19, 1e+20, 1e+21], "seebeck_coefficient_microvolt_per_K": {"300 K": [724, 526, 330, 145], "600 K": [799, 601, 403, 206], "900 K": [825, 626, 428, 228]}, "seebeck_coefficient_with_scattering_by_density_of_states_microvolt_per_K": {"300 K": [646, 448, 252, 74], "600 K": [748, 550, 352, 160], "900 K": [793, 595, 396, 199]}, "seebeck_coefficient_by_axis_microvolt_per_K": {"best conducting": {"300 K": [727, 529, 332, 140], "600 K": [790, 591, 393, 194], "900 K": [814, 616, 417, 217]}, "second": {"300 K": [742, 544, 348, 174], "600 K": [826, 628, 429, 234], "900 K": [845, 647, 448, 248]}, "third": {"300 K": [null, null, null, null], "600 K": [null, null, null, null], "900 K": [null, null, null, null]}}, "conductivity_over_relaxation_time_1e18_per_ohm_m_s": {"300 K": [0.0019, 0.019, 0.19, 1.4], "600 K": [0.00094, 0.0094, 0.093, 0.83], "900 K": [0.00063, 0.0063, 0.062, 0.58]}, "conductivity_over_relaxation_time_by_axis_1e18_per_ohm_m_s": {"best conducting": {"300 K": [0.0029, 0.029, 0.28, 2.2], "600 K": [0.0013, 0.013, 0.13, 1.2], "900 K": [0.00085, 0.0085, 0.084, 0.77]}, "second": {"300 K": [0.0018, 0.017, 0.17, 1.4], "600 K": [0.001, 0.01, 0.1, 0.96], "900 K": [0.00078, 0.0078, 0.077, 0.74]}, "third": {"300 K": [null, null, null, null], "600 K": [null, null, null, null], "900 K": [null, null, null, null]}}, "fermi_level_below_the_valence_band_top_eV": {"300 K": [-0.16, -0.1, -0.04, 0.02], "600 K": [-0.4, -0.28, -0.16, -0.03], "900 K": [-0.64, -0.46, -0.28, -0.1]}, "conductivity_mass_in_electron_masses": {"300 K": [15, 15, 15, 20], "600 K": [30, 30, 30, 34], "900 K": [45, 45, 45, 49]}, "seebeck_mass_in_electron_masses": {"300 K": [6.0, 6.0, 6.0, 5.8], "600 K": [5.3, 5.3, 5.3, 5.1], "900 K": [4.3, 4.3, 4.3, 4.1]}, "highest_power_factor_over_relaxation_time_1e10_W_per_m_K2_s": {"300 K": 3.2, "600 K": 3.5, "900 K": 3.0}, "doping_at_that_power_factor_per_cm3": {"300 K": 6e+20, "600 K": 1e+21, "900 K": 1e+21}, "seebeck_coefficient_at_that_power_factor_microvolt_per_K": {"300 K": 186, "600 K": 206, "900 K": 228}, "gap_of_these_bands_eV": 4.71}, "ground_state": {"method": "r²SCAN+rVV10", "program": "dft", "energy_above_hull_meV_per_atom": 127, "magnetic_order": "none"}, "notes_on_the_results": {"notes": ["The holes are so heavy that they may hop rather than move in bands, which the calculation assumes.", "The bands have a gap of 4.71 eV, against a gap of 4.72 eV without spin–orbit coupling.", "The sums count the calculated bands' states within 1.2 eV of the band edges, with BoltzTraP2's limit on the Fermi function's argument (fd._FD_XMAX) set to 60. For the second set, our script finds the mean squared velocity at each energy in bins of 0.005 meV, on up to eight randomly shifted k-meshes.", "BoltzTraP2 interpolated the bands from 257 k-points that symmetry leaves distinct, and misses further points near the edges by about 1 meV. The crystal's lattice planes lie up to 14.4 Å apart, so each k-point near a band edge was put on a line of 16 across the zone, at right angles to those planes. As a check, the sums were repeated with lines of half as many, and with a Fourier series that is smoother from one line to the next, each time with other random shifts. That changes the given tables of Seebeck coefficients and conductivities by 3% or less, with a coefficient's size taken as at least 86 μV/K and at most 500. Any that it changes by over 5%, or doesn't give, is null, as is an axis's coefficient wherever its conductivity is. So is any mass or power factor that rests on one, or itself changes by over 10%, or whose best doping isn't settled.", "The highest power factor is sought among the dopings of 10¹⁷ to 10²¹ per cm³ that give the coefficient the carriers' own sign, and leave the Fermi level within 0.5 eV of the gap. At 600 and 900 K it is still rising at one of those limits."]}, "run_times": {"this_property": ["r²SCAN single point, 2 runs (60 atoms): 13 s (18 k-points) and 18 s (60 k-points) on 16 vCPUs (AMD EPYC).", "r²SCAN single point with band energies, 2 runs (60 atoms, 18 k-points): 11 s (bands at 10 k-points) and 25 s (bands at 53 k-points) on 16 vCPUs (AMD EPYC).", "r²SCAN+SOC single point with band energies, 2 runs (60 atoms, 18 k-points): 35 s (bands at 46 k-points) and 68 s (bands at 21 k-points) on 16 vCPUs.", "r²SCAN+SOC single point with band energies, 2 runs (60 atoms, 18 k-points, bands at 110 k-points): 4.6 to 5.7 min each on 16 vCPUs (Intel Xeon).", "BoltzTraP2, band interpolation and Boltzmann transport, 3 runs (60 atoms, 29 bands): from 37 s (133 irreducible k-points) to 59 s (257 irreducible k-points) on 4 vCPUs (Intel Xeon), summing to 2.6 min.", "Together these used 3.7 vCPU-hours."]}}